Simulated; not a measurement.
{"formula": "Sc6In2BO", "space_group": "Fm-3m", "property": "optical response and colour of a metal", "method": {"name": "r²SCAN", "program": "dft", "known_error": "In our tests on 21 metals, its reflectance near 633 nm missed the measured one by 4 percentage points in the median, but by 19 to 28 in copper, TiN and AuAl₂, and in an earlier test by 38 in VN."}, "notes": ["The spectrum is that of independent particles, without local fields or spin–orbit coupling. The free electrons' damping isn't calculated, but taken as 0.1 eV. The transitions between bands are smeared by 0.1 eV, and their lifetimes, which would smooth peaks and dips, are left out.", "A reflectance is a flat surface's at normal incidence, and the colour is that of its mirror reflection in daylight. They and ε are means over polarisations. The film is free-standing and has that mean ε, and the sunlight is AM1.5G. The sphere is far smaller than the wavelength, and a value for a range is a mean over photon energy. The dip is the lowest clear local minimum from 390 to 750 nm, and its place is only rough.", "The lowest plasmon is taken as the first energy at which ε₁ rises through zero with an ε₂ under 2, or under 5 if that zero is sharp. The strongest peak of energy loss can lie far higher. Over 8 eV ε₁ often grazes zero, so the plasmon can be many eV wide, and another zero could have counted. Its energy hasn't been tested against measurement."], "values": {"unscreened_plasma_energy_of_free_electrons_eV": 2.21, "lowest_plasmon_eV": 8.1, "interband_onset_eV": 0.76, "reflectance_percent": {"450 nm": 59, "550 nm": 57, "633 nm": 45, "650 nm": 45}, "permittivity_at_633_nm": {"ε1": 12, "ε2": 17}, "dip_in_reflectance": {"wavelength_nm": 650, "reflectance_percent": 45}, "interband_ε2": {"0.5 eV": 0.0, "0.75 eV": 0.9, "1 eV": 22, "1.25 eV": 25, "1.5 eV": 23, "2 eV": 17, "3 eV": 8.9, "5 eV": 9.2}, "colour_CIELAB": {"L*": 79, "a*": -8, "b*": -2, "C*": 8}, "sunlight_absorbed_by_an_opaque_piece_percent": 50, "daylight_through_a_10_nm_film_percent": 18, "absorption_of_a_small_sphere_in_water_um2_per_um3": {"400 to 700 nm": 16, "700 to 1350 nm": 4.1}, "mean_interband_ε2_from_800_to_2500_nm": 15}, "structure": {"cell": {"a": 9.097}, "sites": [["Sc", "24e", 0.2514, 0, 0], ["In", "8c", 0.25, 0.25, 0.25], ["B", "4a", 0, 0, 0], ["O", "4b", 0.5, 0.5, 0.5]], "relaxed_in": "r²SCAN", "starting_structure": "a guess, made by putting other elements into another crystal's structure, and relaxing or resizing it with learned potentials"}, "ground_state": {"method": "r²SCAN", "program": "dft", "energy_above_hull_meV_per_atom": 0, "magnetic_order": "none"}, "notes_on_the_results": {"notes": ["The mean ε₁ first rises through zero at 0.44 eV, but with an ε₂ of 5.6 that is too damped to count as a plasmon. The lowest zero that is sharp, or has little loss, is the plasmon at 8.10 eV.", "Up to 8 eV, the mean ε₂ of the transitions between bands has local peaks of 28 at 1.2 eV, 29 at 2.2 eV, 9.6 at 4.3 eV and 10 at 5.4 eV. It first reaches 1 at 0.76 eV. A clear window, in which it stays under 1 just above the plasmon, is looked for only where the plasmon lies under 5 eV.", "Between 0.5 and 5 eV, a small sphere of it in water absorbs with its most prominent peak at 4.52 eV, where its cross-section for each volume is 61 μm² per μm³ and ε is −0.90 + 7.0i. The sphere's plasmon needs ε₁ near −3.5 and a small ε₂."]}, "run_times": {"this_property": ["r²SCAN single point with independent-particle optics (10 atoms, 7×7×7 k-mesh, 85 empty bands, k·p interpolation between the k-points): 5.4 min on 4 vCPUs (AMD EPYC)."]}}